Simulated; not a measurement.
{"formula": "C14H18Ag2I4N2", "space_group": "P-1", "property": "spin–orbit splittings at the band edges", "method": {"name": "r²SCAN with spin–orbit coupling", "program": "dft", "known_error": "In our tests on 11 semiconductors with no atom heavier than tellurium, r²SCAN's split-off energies were typically 5% under the measured ones (in Carrier and Wei, arXiv:cond-mat/0403409), while its gaps are usually too narrow, and its spin splittings have had only one test against measurement (Sakano et al., arXiv:1205.3005)."}, "notes": ["The bands, and so the gap, were made self-consistent with spin–orbit coupling, with no atom moved.", "The crystal has an inversion, which with time reversal keeps every level twofold, so no band's spins are split.", "Coordinates of k are in the reciprocal axes of the conventional cell.", "The remaining notes are on the crystal's structure and ground state.", "r²SCAN+rVV10 puts Cu's and Ag's filled d levels too high, so such a compound's gap is typically 0.6 to 1.1 eV too narrow, and can close.", "With spin–orbit coupling a gap in r²SCAN+rVV10 is usually too narrow, so it needn't be nearer the real one than the gap without."], "structure": {"cell": {"a": 7.229, "b": 8.255, "c": 9.219, "alpha": 90.7, "beta": 92.15, "gamma": 107.62}, "sites": [["Ag", "2i", 0.2429, 0.0056, 0.0051], ["C", "2i", 0.1106, 0.3398, 0.2548], ["C", "2i", 0.1227, 0.3616, 0.4051], ["C", "2i", 0.2257, 0.4662, 0.1705], ["C", "2i", 0.2517, 0.5061, 0.4677], ["C", "2i", 0.3534, 0.6083, 0.2378], ["C", "2i", 0.4219, 0.9231, 0.4672], ["C", "2i", 0.4933, 0.2225, 0.5478], ["N", "2i", 0.3664, 0.6248, 0.3838], ["H", "2i", 0.0136, 0.2248, 0.2041], ["H", "2i", 0.0369, 0.2661, 0.4755], ["H", "2i", 0.2198, 0.4548, 0.0532], ["H", "2i", 0.2703, 0.5313, 0.5841], ["H", "2i", 0.2991, 0.8869, 0.5387], ["H", "2i", 0.3693, 0.9531, 0.3612], ["H", "2i", 0.3667, 0.1879, 0.6151], ["H", "2i", 0.4497, 0.7101, 0.1786], ["H", "2i", 0.451, 0.2578, 0.4408], ["I", "2i", 0.0525, 0.1764, 0.8066], ["I", "2i", 0.4096, 0.7737, 0.8593]], "relaxed_in": "r²SCAN+rVV10", "starting_structure": "a measured one from the Crystallography Open Database"}, "values": {"r²SCAN_gap_without_the_coupling_eV": 1.74, "r²SCAN_gap_with_the_coupling_eV": 1.56, "valence_top_at": "Γ", "conduction_bottom_at": "zone-boundary point k = (0.5, 0, −0.5)", "valence_spin_splitting_meV": 0, "valence_spin_splitting_coefficient_α_eV_Å": 0, "conduction_spin_splitting_meV": 0, "conduction_spin_splitting_coefficient_α_eV_Å": 0}, "ground_state": {"method": "r²SCAN+rVV10", "program": "dft", "energy_above_hull_meV_per_atom": 146, "magnetic_order": "none"}, "notes_on_the_results": {"notes": ["Without the coupling, the valence edge at Γ has three levels within 165 meV. With it, the second pair of levels there lies 120 meV lower than the first, and the third 653 meV lower. The closest fit to one threefold level has a split-off energy of 581 meV. That doesn't count as a value, since without the coupling another level lies 642 meV lower, and the coupling here may be strong enough to mingle the two.", "Without the coupling, the conduction edge isn't a threefold level that lies clear of the other bands, so it gets no split-off energy."]}, "run_times": {"this_property": ["r²SCAN single point, 2 runs (40 atoms): 14 s (24 k-points) and 27 s (72 k-points) on 16 vCPUs (AMD EPYC).", "r²SCAN single point with band energies, 3 runs (40 atoms, 24 k-points): from 9 s (bands at 15 k-points) to 35 s (bands at 107 k-points) on 16 vCPUs (AMD EPYC), summing to 61 s.", "r²SCAN+SOC single point with band energies (40 atoms, 24 k-points, with a search for the band edges over many further k-points): 32 s on 16 vCPUs (AMD EPYC).", "Together these used 36 vCPU-minutes."]}}